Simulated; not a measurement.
{"formula": "LaCo2Ru", "space_group": "R-3m", "property": "electric field gradients and quadrupole couplings", "method": {"name": "r²SCAN", "program": "dft", "known_error": "In our tests on 74 crystals, none a known magnet or with a U, 83 quadrupole couplings lay typically 10% from the measured ones, but small ones can be far off, and in four salts with nearly degenerate d orbitals Fe's Mössbauer splittings were mostly 1.6 to 3 times too large."}, "notes": ["The gradients are for atoms at rest. Vzz is the tensor's principal value of largest size. A coupling is the size of eQVzz/h, for the isotope's tabulated quadrupole moment Q (Stone, IAEA, INDC(NDS)-0833, 2021).", "The gradients are those of the magnetic state, whose order, uneven filling of the orbitals or slight distortion can give a site a gradient or an asymmetry that the structure's symmetry forbids. Where it makes a site's atoms differ, the largest is given. An NQR line leaves out the hyperfine field of that order, which would split it.", "The remaining notes are on the crystal's structure and ground state.", "r²SCAN puts the magnetic metals Cr, Fe and Co too low in energy beside many of their compounds, so one that has been made can seem unstable, most of all where that element is among its competing phases.", "r²SCAN can give a metal moments that are too large, or that the real one lacks, and can choose the wrong order."], "caution": "Some of these results are doubtful; see the notes after them.", "structure": {"cell": {"a": 4.18, "c": 15.049}, "sites": [["La", "3a", 0, 0, 0], ["Co", "6c", 0, 0, 0.1873], ["Ru", "3b", 0, 0, 0.5]], "relaxed_in": "r²SCAN", "starting_structure": "a calculated one from the Alexandria database"}, "values": {"sites": {"La": {"Vzz_1e21_V_per_m2": -15.1, "asymmetry": 0.0, "isotope": "139La", "quadrupole_coupling_size_MHz": 75.3, "highest_NQR_line_MHz": 16.1}, "Co": {"Vzz_1e21_V_per_m2": 7.32, "asymmetry": 0.0, "Vzz_axis": "along c", "isotope": "59Co", "quadrupole_coupling_size_MHz": 74.4, "highest_NQR_line_MHz": 15.9}, "Ru": {"Vzz_1e21_V_per_m2": 6.58, "asymmetry": 0.0, "isotope": "101Ru", "quadrupole_coupling_size_MHz": 73.2, "highest_NQR_line_MHz": 22.0}}}, "ground_state": {"method": "r²SCAN", "program": "dft", "energy_above_hull_meV_per_atom": 103, "magnetic_order": "antiferromagnetic"}, "notes_on_the_results": {"notes": ["By Löwdin's projections, Co's d orbitals hold 7.73 electrons, and dxy + dx²−y² − (dxz + dyz)/2 − dz² is −0.03, with z along the axis of Vzz. These counts move charge from anions to cations, so they compare only between sites with like neighbours, and to about 0.03 electron. A positive imbalance makes Vzz more positive, but uneven p orbitals, which aren't counted, often outweigh it.", "At La and Ru, a coarser mesh of k-points may change the gradient by up to a quarter, or by 0.04 × 10²¹ V/m² where it is small."]}, "run_times": {"this_property": ["r²SCAN single point with electric field gradients, 2 runs (8 atoms, spin-polarised): 22 s (1,350 k-points) and 58 s (3,267 k-points) on 16 vCPUs (AMD EPYC).", "r²SCAN single point (8 atoms, 1,728 k-points, spin-polarised): 34 s on 16 vCPUs (AMD EPYC).", "Together these used 30 vCPU-minutes."]}}